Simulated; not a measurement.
{"formula": "Sc6Co2Cu", "space_group": "Immm", "property": "orbital make-up of the electronic states", "method": {"name": "r²SCAN, with Löwdin's projections of the states", "program": "our DFT code", "known_error": "In our tests on 61 crystals, our DFT code and VASP agreed within 0.05 eV on a centre and 1 point on a share nine times in ten, but another choice of orbitals often changes a share by 10 to 60% of itself, and typically moves a centre by 0.1 eV, or by 0.3 for an early metal's d and 0.7 for a metal's p."}, "notes": ["Our DFT code projects the states on free atoms' orbitals, made orthogonal by Löwdin's method, and our own script averages over energy, so counts and shares are approximate.", "A shell's centre is the mean energy of the middle 80% of its filled states, over all its element's atoms, and its marks are the means around their 10% and 90% points. Its count includes its share of the bonds, so a formally empty shell has one too.", "Energies are from the Fermi level, and states are counted down to −12 eV, or −17 for Sc 3d. A shell may have gaps between its marks, so its centre is a mean and needn't be a level. Weight in a distant band can pull a mark far out, and the centre too.", "Densities of states are of both spins, and are converged to about 5%, except beside narrow peaks and in dips. Those at the Fermi level are averaged over about 0.1 eV, so beside a steep edge they take in its tail.", "The rest of the states lies in shells that aren't named, such as most elements' outer s, or in no orbital, as between the atoms. Most metals' empty p shells aren't projected on, so their neighbours' counts and shares take in part of that weight.", "The d shell of Sc is wide enough to take in part of the neighbours' states, so its weight in the filled states and at the Fermi level can be too high.", "The remaining notes are on the crystal's structure and ground state.", "r²SCAN puts the magnetic metals Cr, Fe and Co too low in energy beside many of their compounds, so one that has been made can seem unstable, most of all where that element is among its competing phases.", "r²SCAN can give a metal moments that are too large, or that the real one lacks, and can choose the wrong order."], "caution": "The crystal's structure or ground state is in some doubt; see the notes after the results.", "structure": {"cell": {"a": 8.717, "b": 8.668, "c": 9.067}, "sites": [["Sc", "8l", 0, 0.19, 0.1716], ["Sc", "8m", 0.3074, 0, 0.2453], ["Sc", "8n", 0.321, 0.2756, 0], ["Co", "4e", 0.1674, 0, 0], ["Co", "4i", 0, 0, 0.379], ["Cu", "2b", 0, 0.5, 0.5], ["Cu", "2d", 0.5, 0, 0.5]], "relaxed_in": "r²SCAN", "starting_structure": "a calculated one from the Alexandria database"}, "values": {"filled_shells": {"Sc 3d": {"electrons_per_atom": 1.9, "centre_eV": -1.41, "lower_mark_eV": -3.2, "upper_mark_eV": -0.2}, "Co 3d": {"electrons_per_atom": 8.0, "centre_eV": -1.81, "lower_mark_eV": -2.8, "upper_mark_eV": -0.8}, "Cu 3d": {"electrons_per_atom": 9.7, "centre_eV": -3.18, "lower_mark_eV": -3.5, "upper_mark_eV": -2.6}}, "states_at_the_fermi_level_per_eV_per_atom": 0.98, "mean_states_per_eV_per_atom_in_ranges_from_the_fermi_level": {"−1.5 to 0 eV": 1.01, "−0.3 to 0 eV": 1.03, "0 to 0.3 eV": 0.98, "0 to 1.5 eV": 1.16}, "shares_at_the_fermi_level_percent": {"Sc 3d": 66, "Co 3d": 12, "Cu 3d": 1, "the rest": 20}, "states_at_the_fermi_level_per_eV_per_atom_of_its_element": {"Sc 3d": 0.97, "Co 3d": 0.55, "Cu 3d": 0.13}}, "ground_state": {"method": "r²SCAN", "program": "our DFT code", "energy_above_hull_meV_per_atom": 53, "magnetic_order": "antiferromagnetic", "kind_of_order_is_decided_in_this_method": false}, "notes_on_the_results": {"notes": ["Within 1.5 eV of the Fermi level the density of states, per eV and atom and averaged over about 0.1 eV, is highest (1.71) at +1.40 eV. Within 1.5 eV of the Fermi level it is lowest (0.63) at +0.65 eV.", "The remaining notes are on the crystal's structure and ground state.", "The magnetic order is undecided, since the lowest states are too close to rank with confidence."]}, "run_times": {"this_property": ["Our DFT code, r²SCAN single point with density of states (36 atoms, 4×4×4 k-mesh, 8×8×8 k-mesh for the density of states, spin-polarised): 14 min on 16 vCPUs (AMD EPYC)."]}}